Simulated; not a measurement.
{"formula": "AgZrCl6", "space_group": "C2/m", "property": "refractive index and optical absorption", "method": {"name": "r²SCAN+rVV10 by independent particles, moved to HSE06's gap, without excitons, local fields, phonons or spin–orbit coupling", "program": "dft", "known_error": "We have no test on magnets, and in our tests on 54 other crystals with direct gaps over 1.2 eV, it missed the refractive index measured below the gap by 3% on average."}, "notes": ["The onsets share the error of HSE06's gap. We have no test on such magnets, and in our tests on 44 magnetic insulators of 3d metals HSE06 missed the measured gap by 0.7 eV on average.", "The remaining notes are on the crystal's structure and ground state.", "Without a U, the gap in r²SCAN+rVV10 of a compound with moments on an open d shell can be several times too narrow.", "r²SCAN+rVV10 can choose the wrong magnetic order, or give one to a crystal that really has none."], "caution": "Some of these results are doubtful; see the notes after them.", "values": {"refractive_index_at_long_wavelengths": 2.19, "electronic_permittivity": 4.8, "refractive_index_at_589_nm": 2.16, "refractive_index_at_589_nm_by_polarisation": {"at 51° from c": 1.69, "at 29° from a": 2.09, "along b": 2.62}, "birefringence_at_long_wavelengths": 0.489, "birefringence_at_589_nm": 0.931, "abbe_number": null, "onset_of_direct_absorption_at_1_per_μm_eV": 1.65, "onset_above_band_gap_eV": 0.06, "onset_of_direct_absorption_at_10_per_μm_eV": 1.65, "direct_absorption_at_589_nm_per_μm": 4.1, "efficiency_of_an_ideal_solar_cell_0.5_μm_thick_by_direct_absorption_percent": 26.0}, "structure": {"cell": {"a": 6.404, "b": 10.702, "c": 6.422, "beta": 112.33}, "sites": [["Ag", "2a", 0, 0, 0], ["Zr", "2d", 0, 0.5, 0.5], ["Cl", "4i", 0.2737, 0, 0.7264], ["Cl", "8j", 0.2468, 0.1632, 0.2477]], "relaxed_in": "r²SCAN+rVV10", "starting_structure": "a calculated one from the Alexandria database"}, "ground_state": {"method": "r²SCAN+rVV10", "program": "dft", "energy_above_hull_meV_per_atom": 28, "magnetic_order": "antiferromagnetic"}, "notes_on_the_results": {"notes": ["Every transition is moved up by 0.96 eV, which makes the least direct gap 1.65 eV, as in HSE06. The band gap in HSE06 is 1.59 eV, and without phonons nothing is absorbed between the two.", "The transition across r²SCAN+rVV10's least direct gap is weak: its Kane energy 2|p|²/m is 0.23 eV, as a mean over polarisations. No transition at that point up to 3.0 eV higher has a mean Kane energy of 1 eV. But absorption is strong just above that gap, so the transition across the least direct gap doesn't describe the edge.", "The polarisations' onsets lie close together: their spread, from where one reaches 1 per μm to where all do, is 0.01 eV.", "Up to 9 eV, the mean ε₂, smoothed by 0.1 eV, has 6 peaks, of which the lowest in energy and the most prominent are 1.7 at 2.4 eV, 4.6 at 5.5 eV, 4.9 at 7.4 eV and 4.3 at 8.4 eV.", "Light of 589 nm lies above the direct gap, so the index there is the real part of a complex one, which we haven't tested and which can change fast with the wavelength. The mean index rises by 0.1815 from 656 to 486 nm, for an Abbe number of 6.4, which doesn't count, since the crystal absorbs at or near those wavelengths.", "Sunlight (AM1.5G) offers 25.7 mA/cm² above the band gap of 1.59 eV, of which a film 500 nm thick on a mirror, with no reflection at its front, absorbs 21.9 by direct transitions. With only the radiative loss of a perfect absorber with that gap, a film's efficiency would be 26.0%. That is as uncertain as the absorption near the edge.", "The shift exceeds the gap that it corrects, so the strength of the absorption near the edge is uncertain. Where that absorption is strong, the index is uncertain too, even at long wavelengths. In a magnet one shift for all transitions is crude, and those within an ion's own shell, which colour many such crystals, are missing. Local fields would lower the index and the absorption most for light polarised perpendicular to its layers. In our tests on four layered semiconductors, that index less the one within the layers was 0.2 to 0.6 too high, so a large birefringence may be half the real one, and a small one many times too small or of the wrong sign."]}, "run_times": {"this_property": ["HSE06 single point with band energies (16 atoms, 24 k-points, bands at 5 k-points, spin-polarised): 74 s on 16 vCPUs (Intel Xeon).", "r²SCAN+rVV10 single point with independent-particle optics (16 atoms, 108 k-points, 157 bands, k·p interpolation between the k-points, spin-polarised): 1.8 min on 16 vCPUs (Intel Xeon).", "r²SCAN+rVV10 single point with independent-particle optics (16 atoms, 108 k-points, 1 k-point for the optics, 35 empty bands, spin-polarised): 47 s on 16 vCPUs (Intel Xeon).", "Together these used 61 vCPU-minutes."]}}